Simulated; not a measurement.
{"material": "amorphous SiO₂/largely crystalline HfO₂ with an oxide layer of 50% La and 50% Tm", "family": "dipole layers between amorphous silica and largely crystalline hafnia", "design": {"dopant": "La", "codopant": "Tm", "share": 50}, "added_cations_1e14_per_cm2": {"La": 3.63, "Tm": 3.63}, "method": "Learned potentials made this structure. NEP89 quenched the two films, and PET-MAD relaxed them, and then, with every mass set to 25 u, melted the middle of the stack at 5000 K, held it at 3200 K for 4.5 ps, cooled it to 1400 K in 9 ps and then to 100 K, and relaxed it. r²SCAN in our DFT code at 500 eV (PAW, Γ point, dipole correction) then relaxed it for up to 12 steps, towards 0.12 eV/Å. Atoms tagged 0 stayed where the potentials put them, and those tagged 2 moved as one body. The undoped stacks' and crystalline oxides' values were calculated beforehand in our DFT code, with the same PAW files. A threshold shift is the vacuum step of a blank, which is the same stack with a layer of HfO₂, less this stack's. The learned potential is poor for open 4f shells, so it melted Lu in place of Tm, and only the DFT relaxation tells the two apart. There Tm is trivalent, with its 4f electrons held in the core, so their levels are left out of the gap.", "check_against_measurements": "This method missed its check: for six elements, differences between mean shifts were 0.32 V off, where 0.25 was allowed and predicting no change gives 0.44. That supports a large change's direction, and not its size. The other quantities are unchecked. No measured shift was compared for Tm.", "limits": "There is no silicon channel, gate metal or fixed charge, and the layer was put at the interface by hand. The potentials have no explicit long-range electrostatics. PET-MAD's energies favour large dipoles more than r²SCAN's do, so it probably exaggerates differences between layers. The slab's free faces can set its gap. The melt's height is fixed by an assumed volume for each oxide, which the added thickness mostly repeats.", "note": "This is one small glass. Its step scatters from glass to glass by 0.6 to 1.2 V, depending on the layer, so only the mean of many is a prediction. A state's shares are as our DFT code divides it among the atoms, and another division would give other shares.", "caution": "Some of these results are doubtful; see the notes after them.", "zero_of_the_shifts": "The blank only adds HfO₂ to HfO₂, which should shift nothing, yet its vacuum step lies 0.26 ± 0.05 V from that of the stack with no layer, for an unknown cause. So the zero of these shifts is unsure by about that much, and those from the blank were mostly more negative than the measured ones.", "threshold_shift_of_all_cells_V": {"mean": -0.441, "standard_error": 0.075, "cells": 128, "mean_from_the_stack_with_no_layer": -0.177}, "r2SCAN": {"vacuum_step_hafnia_less_silica_eV": -1.74, "slab_gap_eV": 3.999, "highest_filled_state_shares": {"O": 0.95, "Si": 0.01, "Hf": 0.03, "Tm": 0.01, "La": 0.0}, "lowest_empty_state_shares": {"O": 0.4, "Si": 0.0, "Hf": 0.59, "Tm": 0.0, "La": 0.0}, "threshold_shift_V": 0.117, "largest_force_left_eV_per_angstrom": 0.093, "dopants": {"La": {"effective_coordination_number": 4.34, "oxygen_bond_angstrom": 2.41, "share_of_its_oxygens_on_Si": 0.39, "share_of_its_oxygens_on_Hf": 0.56}, "Tm": {"effective_coordination_number": 5.39, "oxygen_bond_angstrom": 2.233, "share_of_its_oxygens_on_Si": 0.65, "share_of_its_oxygens_on_Hf": 0.25}}, "Si_O_Si_bridges": 41, "oxygens_on_one_Si": 14, "O_O_bonds": 0}, "structure_from_the_learned_potentials": {"cell_angstrom": [10.5, 10.5, 29.0], "elements": "O Si O Si O O O Si Si Si Si O O O O O O O Si O O O O O O O O Si Si O O O Si Si Si Si O O O O O Si O Si Si O O Si O O O Si Si Si O O Si O O O O O O O O O O Si Si O O Si O O O O Hf O Hf O Hf O O O O O O O Hf O O O O Hf O Hf Hf Hf Hf Hf O O O O O O O O Hf Hf O O O O O O O O Hf Hf O O Hf O Hf O O Hf O Hf O Hf O O Hf O Hf O Hf Hf O Hf O O Tm Tm O O O Tm O O O O O La La La O La Tm O O O", "tags": "11100011011101111000110011011101001011001111000111100000000100000100000112211211111112122112122122112222121111211122211212222222211211212212112211111111111111111111", "positions_angstrom": [[0.484, 5.533, 11.766], [2.452, 1.953, 12.031], [7.141, 2.57, 9.959], [8.991, 2.382, 6.213], [5.299, 9.043, 7.112], [9.316, 6.219, 5.127], [3.52, 6.401, 18.608], [8.531, 0.162, 11.219], [4.609, 7.704, 7.695], [1.832, 4.699, 11.385], [7.974, 5.85, 15.01], [1.6, 10.187, 9.907], [9.418, 9.768, 7.474], [0.458, 8.428, 17.968], [6.919, 5.617, 9.49], [3.063, 5.322, 12.224], [4.374, 5.113, 9.399], [3.86, 3.095, 8.0], [1.38, 1.75, 6.572], [6.755, 5.609, 5.119], [6.764, 6.059, 13.943], [4.906, 7.604, 9.287], [10.026, 8.776, 5.126], [5.055, 3.831, 5.86], [1.556, 0.665, 12.483], [8.78, 0.67, 9.681], [8.08, 2.36, 7.567], [5.457, 6.179, 9.93], [9.428, 5.556, 11.317], [8.762, 4.062, 11.792], [10.437, 7.407, 7.324], [8.442, 1.62, 12.106], [5.292, 5.45, 5.793], [2.692, 6.386, 6.144], [2.575, 0.778, 9.272], [8.342, 5.941, 8.752], [5.531, 6.353, 11.533], [9.516, 5.411, 9.687], [0.071, 2.704, 6.485], [8.96, 0.892, 5.508], [2.032, 4.424, 9.759], [1.365, 0.413, 14.12], [8.614, 6.791, 11.85], [0.657, 9.258, 10.854], [9.948, 10.167, 5.976], [8.339, 5.241, 7.312], [8.464, 3.611, 5.294], [7.643, 1.466, 8.841], [9.904, 9.961, 11.664], [1.525, 8.385, 11.861], [1.405, 3.211, 11.989], [4.161, 2.634, 6.478], [5.199, 0.071, 7.627], [8.218, 5.172, 5.693], [0.951, 0.298, 5.973], [2.693, 2.35, 5.806], [10.4, 7.28, 5.694], [2.547, 5.174, 7.237], [3.906, 0.121, 8.605], [10.372, 8.412, 9.71], [8.208, 7.57, 8.593], [5.4, 6.366, 7.16], [3.919, 6.022, 5.11], [6.625, 0.3, 8.334], [1.715, 1.569, 8.135], [3.049, 1.706, 10.532], [4.995, 1.237, 6.501], [9.597, 8.398, 8.324], [3.162, 4.442, 8.565], [3.12, 7.67, 7.038], [1.366, 6.71, 5.292], [7.588, 2.935, 11.478], [2.343, 3.775, 16.664], [1.878, 9.741, 23.886], [1.879, 6.243, 23.891], [0.985, 1.957, 14.583], [1.384, 2.743, 18.214], [1.876, 2.74, 23.887], [6.817, 9.939, 18.499], [10.487, 4.332, 17.93], [4.233, 0.889, 19.737], [2.52, 3.905, 19.352], [10.476, 1.061, 18.122], [5.592, 6.154, 20.216], [5.327, 0.79, 18.068], [4.283, 4.493, 21.877], [8.388, 9.493, 19.728], [9.532, 4.498, 21.876], [3.029, 7.991, 23.462], [5.497, 9.754, 20.252], [0.399, 9.838, 20.182], [9.536, 7.99, 21.877], [5.205, 4.544, 17.883], [3.025, 0.991, 23.459], [6.804, 0.993, 22.073], [3.521, 5.33, 16.632], [0.443, 9.741, 22.357], [5.694, 6.242, 22.361], [4.429, 7.88, 19.606], [9.857, 8.07, 19.667], [9.529, 0.997, 21.874], [1.558, 4.493, 22.072], [9.569, 9.745, 23.825], [9.567, 2.745, 23.827], [0.199, 6.278, 20.262], [9.571, 6.242, 23.833], [8.509, 1.533, 15.045], [4.355, 4.566, 15.041], [1.559, 10.205, 18.274], [9.578, 4.642, 19.67], [6.808, 4.494, 22.071], [5.351, 1.732, 15.39], [10.4, 2.78, 20.13], [7.276, 5.393, 16.455], [4.279, 0.992, 21.877], [7.13, 6.242, 23.89], [4.32, 9.744, 23.835], [2.311, 1.281, 19.489], [6.868, 5.959, 18.313], [8.275, 0.993, 23.459], [2.253, 1.145, 17.02], [4.32, 6.24, 23.83], [8.279, 7.992, 23.461], [1.563, 7.992, 22.071], [3.025, 4.49, 23.461], [7.127, 2.744, 23.888], [6.81, 7.991, 22.073], [5.69, 2.744, 22.361], [7.129, 9.741, 23.887], [9.384, 0.915, 19.761], [4.864, 8.77, 13.121], [5.691, 9.741, 22.362], [7.724, 1.353, 18.833], [3.241, 9.392, 19.034], [0.44, 2.743, 22.358], [8.752, 6.696, 18.612], [8.277, 4.493, 23.46], [1.554, 0.992, 22.07], [8.76, 10.06, 15.177], [0.442, 6.244, 22.361], [5.129, 2.703, 20.175], [4.284, 4.503, 19.736], [4.285, 7.998, 21.88], [4.317, 2.742, 23.829], [6.892, 7.862, 12.53], [3.25, 2.19, 15.34], [7.862, 9.812, 16.875], [9.07, 4.634, 14.731], [7.387, 9.468, 14.004], [5.06, 4.752, 13.039], [7.7, 4.349, 19.162], [7.166, 9.872, 11.448], [0.229, 9.862, 14.594], [2.857, 10.465, 14.573], [6.314, 3.148, 12.41], [6.726, 2.563, 16.96], [0.124, 6.423, 16.61], [2.884, 7.897, 13.483], [2.326, 6.666, 15.763], [5.564, 0.452, 13.406], [9.663, 2.842, 13.829], [8.896, 7.176, 15.319], [3.648, 2.267, 13.076], [6.001, 7.949, 18.315]]}, "structure_after_r2SCAN": {"cell_angstrom": [10.5, 10.5, 29.0], "elements": "O Si O Si O O O Si Si Si Si O O O O O O O Si O O O O O O O O Si Si O O O Si Si Si Si O O O O O Si O Si Si O O Si O O O Si Si Si O O Si O O O O O O O O O O Si Si O O Si O O O O Hf O Hf O Hf O O O O O O O Hf O O O O Hf O Hf Hf Hf Hf Hf O O O O O O O O Hf Hf O O O O O O O O Hf Hf O O Hf O Hf O O Hf O Hf O Hf O O Hf O Hf O Hf Hf O Hf O O Tm Tm O O O Tm O O O O O La La La O La Tm O O O", "tags": "11100011011101111000110011011101001011001111000111100000000100000100000112211211111112122112122122112222121111211122211212222222211211212212112211111111111111111111", "positions_angstrom": [[0.536, 5.466, 11.749], [2.544, 1.912, 11.997], [7.179, 2.511, 9.956], [8.991, 2.382, 6.213], [5.299, 9.043, 7.112], [9.316, 6.219, 5.127], [3.781, 6.241, 18.461], [8.621, 0.091, 11.166], [4.609, 7.704, 7.695], [1.865, 4.623, 11.378], [8.176, 5.669, 14.849], [1.622, 10.167, 9.874], [9.418, 9.768, 7.474], [0.735, 8.237, 17.788], [6.921, 5.607, 9.483], [3.105, 5.218, 12.212], [4.372, 5.107, 9.398], [3.86, 3.095, 8.0], [1.38, 1.75, 6.572], [6.755, 5.609, 5.119], [6.914, 5.881, 13.851], [4.902, 7.593, 9.29], [10.026, 8.776, 5.126], [5.055, 3.831, 5.86], [1.703, 0.589, 12.436], [8.833, 0.622, 9.633], [8.08, 2.36, 7.567], [5.46, 6.166, 9.921], [9.496, 5.483, 11.26], [8.858, 3.982, 11.704], [10.437, 7.407, 7.324], [8.562, 1.543, 12.047], [5.292, 5.45, 5.793], [2.692, 6.386, 6.144], [2.578, 0.774, 9.252], [8.342, 5.941, 8.752], [5.542, 6.298, 11.526], [9.551, 5.387, 9.631], [0.071, 2.704, 6.485], [8.96, 0.892, 5.508], [2.037, 4.37, 9.758], [1.602, 0.293, 14.072], [8.696, 6.716, 11.8], [0.726, 9.205, 10.822], [9.948, 10.167, 5.976], [8.339, 5.241, 7.312], [8.464, 3.611, 5.294], [7.677, 1.43, 8.823], [9.997, 9.924, 11.66], [1.621, 8.307, 11.774], [1.432, 3.132, 12.007], [4.161, 2.634, 6.478], [5.199, 0.071, 7.627], [8.218, 5.172, 5.693], [0.951, 0.298, 5.973], [2.693, 2.35, 5.806], [10.4, 7.28, 5.694], [2.547, 5.174, 7.237], [3.906, 0.121, 8.605], [10.387, 8.39, 9.697], [8.208, 7.57, 8.593], [5.4, 6.366, 7.16], [3.919, 6.022, 5.11], [6.625, 0.3, 8.334], [1.715, 1.569, 8.135], [3.076, 1.721, 10.48], [4.995, 1.237, 6.501], [9.597, 8.398, 8.324], [3.162, 4.442, 8.565], [3.12, 7.67, 7.038], [1.366, 6.71, 5.292], [7.694, 2.853, 11.45], [2.54, 3.681, 16.552], [2.153, 9.56, 23.71], [2.154, 6.062, 23.714], [1.226, 1.823, 14.563], [1.636, 2.573, 18.083], [2.151, 2.559, 23.71], [7.11, 9.758, 18.335], [10.693, 4.126, 17.756], [4.511, 0.703, 19.55], [2.796, 3.73, 19.211], [10.758, 0.871, 17.951], [5.859, 5.982, 20.049], [5.627, 0.604, 17.899], [4.558, 4.312, 21.7], [8.678, 9.316, 19.563], [9.807, 4.318, 21.699], [3.304, 7.81, 23.286], [5.786, 9.576, 20.082], [0.692, 9.653, 20.005], [9.811, 7.81, 21.701], [5.466, 4.386, 17.718], [3.3, 0.81, 23.283], [7.078, 0.812, 21.897], [3.738, 5.21, 16.523], [0.718, 9.56, 22.18], [5.968, 6.062, 22.185], [4.712, 7.712, 19.437], [10.148, 7.888, 19.472], [9.804, 0.816, 21.698], [1.833, 4.312, 21.896], [9.844, 9.564, 23.648], [9.842, 2.564, 23.65], [0.481, 6.101, 20.092], [9.846, 6.062, 23.656], [8.777, 1.388, 14.95], [4.564, 4.379, 14.968], [1.842, 10.032, 18.106], [9.83, 4.483, 19.499], [7.082, 4.313, 21.894], [5.582, 1.614, 15.265], [10.678, 2.607, 19.956], [7.564, 5.172, 16.314], [4.554, 0.811, 21.7], [7.405, 6.061, 23.713], [4.595, 9.563, 23.658], [2.58, 1.09, 19.347], [7.128, 5.781, 18.151], [8.549, 0.812, 23.282], [2.563, 1.023, 16.903], [4.595, 6.059, 23.654], [8.554, 7.811, 23.284], [1.838, 7.811, 21.894], [3.3, 4.309, 23.284], [7.402, 2.564, 23.711], [7.085, 7.81, 21.896], [5.964, 2.563, 22.184], [7.404, 9.56, 23.711], [9.666, 0.729, 19.584], [5.025, 8.649, 13.087], [5.966, 9.56, 22.185], [8.026, 1.172, 18.648], [3.531, 9.225, 18.862], [0.715, 2.562, 22.181], [9.021, 6.501, 18.461], [8.552, 4.312, 23.284], [1.829, 0.811, 21.894], [9.008, 9.917, 15.036], [0.717, 6.063, 22.184], [5.41, 2.518, 20.003], [4.566, 4.308, 19.574], [4.56, 7.817, 21.703], [4.592, 2.561, 23.652], [6.996, 7.762, 12.517], [3.477, 2.133, 15.244], [8.197, 9.579, 16.744], [9.285, 4.479, 14.538], [7.563, 9.378, 13.929], [5.143, 4.592, 12.95], [7.943, 4.192, 19.041], [7.265, 9.79, 11.389], [0.501, 9.703, 14.534], [3.119, 10.376, 14.443], [6.45, 3.017, 12.418], [7.037, 2.405, 16.773], [0.326, 6.213, 16.403], [3.041, 7.752, 13.356], [2.548, 6.514, 15.588], [5.706, 0.333, 13.325], [9.926, 2.687, 13.665], [9.094, 6.999, 15.141], [3.778, 2.272, 12.978], [6.277, 7.768, 18.148]]}, "notes_on_the_results": {"known_limit": "Where our DFT code holds a lanthanide's 4f shell in the core, it uses pslibrary's PAW files with an added f projector. That projector was set by agreement with VASP, so a repeat in VASP isn't wholly independent. "}, "run_times": ["melt and quench of 2 cells with the learned potential PET-MAD, 64 runs (164 atoms): 2,121 to 5,505 s each on 4 vCPUs (AMD EPYC, Intel Xeon).", "r²SCAN relaxation in our DFT code, 128 runs (164 atoms): 119 to 1,366 s each on 16 vCPUs (AMD EPYC, Intel Xeon).", "HSE06 single point in our DFT code, 4 runs (164 atoms): 464 to 1,400 s each on 16 vCPUs (AMD EPYC, Intel Xeon)."]}